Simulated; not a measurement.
{"formula": "MgAu5", "space_group": "C2/m", "property": "optical response and colour of a metal", "method": {"name": "r²SCAN", "program": "dft", "known_error": "In our tests on 21 metals, its reflectance near 633 nm missed the measured one by 4 percentage points in the median, but by 19 to 28 in copper, TiN and AuAl₂, and in an earlier test by 38 in VN."}, "notes": ["The spectrum is that of independent particles, without local fields or spin–orbit coupling. The free electrons' damping isn't calculated, but taken as 0.1 eV. The transitions between bands are smeared by 0.1 eV, and their lifetimes, which would smooth peaks and dips, are left out.", "A reflectance is a flat surface's at normal incidence, and the colour is that of its mirror reflection in daylight. They and ε are means over polarisations. The film is free-standing and has that mean ε, and the sunlight is AM1.5G. The sphere is far smaller than the wavelength, and a value for a range is a mean over photon energy.", "r²SCAN puts the filled d bands of Au too high, so any transitions from them begin too low, in a true metal by some tenths of an eV.", "The lowest plasmon is taken as the first energy at which ε₁ rises through zero with an ε₂ under 2, or under 5 if that zero is sharp."], "caution": "The crystal's structure or ground state is in some doubt; see the notes after the results.", "values": {"unscreened_plasma_energy_of_free_electrons_eV": 7.56, "least_unscreened_plasma_energy_over_polarisations_eV": 7.39, "polarisation_of_plasmon_and_onset": "none, as they are those of the mean ε", "lowest_plasmon_eV": null, "interband_onset_eV": null, "reflectance_percent": {"450 nm": 44, "550 nm": 73, "633 nm": 83, "650 nm": 84}, "permittivity_at_633_nm": {"ε1": -15, "ε2": 6.0}, "interband_ε2": {"0.5 eV": 51, "0.75 eV": 45, "1 eV": 27, "1.25 eV": 17, "1.5 eV": 11, "2 eV": 5.0, "3 eV": 8.3, "5 eV": 4.5}, "plasmonic_quality_−ε1/ε2_at_633_nm": 2.5, "colour_CIELAB": {"L*": 88, "a*": 3, "b*": 25, "C*": 25}, "sunlight_absorbed_by_an_opaque_piece_percent": 23, "daylight_through_a_10_nm_film_percent": 50, "width_of_hyperbolic_range_eV": 0.0, "absorption_of_a_small_sphere_in_water_um2_per_um3": {"400 to 700 nm": 29, "700 to 1350 nm": 1.9}, "mean_interband_ε2_from_800_to_2500_nm": 29}, "structure": {"cell": {"a": 5.03, "b": 8.772, "c": 5.052, "beta": 110.32}, "sites": [["Mg", "2a", 0, 0, 0], ["Au", "2d", 0, 0.5, 0.5], ["Au", "4g", 0, 0.3334, 0], ["Au", "4h", 0, 0.1635, 0.5]], "relaxed_in": "r²SCAN", "starting_structure": "a calculated one from the Alexandria database"}, "ground_state": {"method": "r²SCAN", "program": "dft", "energy_above_hull_meV_per_atom": 21, "magnetic_order": "none"}, "notes_on_the_results": {"notes": ["The free electrons' plasma energy is 7.56 eV (7.8 along c, 7.4 perpendicular to the bc plane and 7.4 along b). The mean ε₁ first rises through zero at 5.69 eV, but with an ε₂ of 4.0 that is too damped to count as a plasmon. With such a loss a zero counts only if its width is under a fifth of its energy, and this one's width is more than that energy. The mean ε has no plasmon up to 23 eV.", "Up to 8 eV, the mean ε₂ of the transitions between bands has a local peak of 8.5 at 3.1 eV. It is already over 1 at 0.3 eV, the lowest energy that is looked at, so no onset is given.", "At 633 nm, depending on the polarisation, the reflectance runs from 81 to 86%, a contrast of 5 points.", "Between 0.5 and 5 eV, a small sphere of it in water absorbs with its most prominent peak at 2.45 eV, where its cross-section for each volume is 48 μm² per μm³ and ε is −4.3 + 4.8i for the polarisation that absorbs most. By 5 eV that cross-section has risen further, to 85. The sphere's plasmon needs ε₁ near −3.5 and a small ε₂.", "From 5.55 eV to 5.84 eV, ε₁ is negative for one polarisation and positive for another. But to count as hyperbolic it has to be larger in size than ε₂ in both, and no such range is 0.05 eV wide. Within that stretch it comes nearest at 5.74 eV, where ε is −0.16 + 3.7i at 10° from c and 0.16 + 4.1i along b.", "The remaining notes are on the crystal's structure and ground state.", "Another structure of this formula, one from Alexandria in space group Cmmm, lies 18 meV per atom below the crystal."]}, "run_times": {"this_property": ["r²SCAN single point with independent-particle optics (6 atoms, 576 k-points, 288-point k-mesh for the optics, 87 bands, k·p interpolation between the k-points): 1.8 min on 4 vCPUs (Intel Xeon)."]}}